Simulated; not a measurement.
{"material": "amorphous Al₀.₆Ca₀.₄O₀.₇₉N₀.₃₄ on Si", "family": "amorphous insulators on silicon, germanium and other cubic channels", "design": {"channel": "Si", "host": "Al", "guest": "Ca", "share": 0.4, "nitrogen": 0.3}, "what": "one periodic stack of amorphous Al₀.₆Ca₀.₄O₀.₇₉N₀.₃₄ and Si(001), with two interfaces", "formula": "Al39Ca26N27O60Si88", "method": "A stack is periodic, with two abrupt interfaces on Si(001), and has no native oxide, interlayer, hydrogen or fixed charge. The insulator has just enough extra anions to take the electrons of the faces' cut bonds. The insulator was melted and quenched between the faces by the learned potential PET-MAD, with every mass set to 25 u, under restraints that keep the channel whole, its back bonds free of anions, the anions apart and the film unpolarised. Then r²SCAN relaxed it for up to about eight steps at one k-point, with the channel's inner planes held, and lined up the two sides by the potentials at their atoms. The insulator's edges are medians over 6 cells of the glass alone, which PET-MAD quenched and r²SCAN relaxed. They are from PBE0 with 1/ε∞ of exact exchange, in one snapshot of PET-MAD's zero-point and 300 K vibrations. The channel's edges are HSE06's at r²SCAN's lattice, with the valence edge raised as spin–orbit coupling raises r²SCAN's. The code is our DFT code, but for the channel's lattice and spin–orbit shift and the glass's ε∞, which are VASP's.", "check_against_measurements": {"summary": "This method failed its check, against internal photoemission from one group on 12 channels and photoemission from seven groups on silicon. Between channels, a change in the insulator's conduction edge over the channel's valence edge was 0.68 eV off (root mean square), where 0.5 was allowed and predicting no change gives 0.70. A change of insulator was 0.69 eV off for electrons, against 0.64, and 0.87 for holes, against 0.92. Without silica, both were about twice as far off as predicting no change. Against internal photoemission, the conduction edges of insulators other than silica lay 0.5 eV too low on silicon, on average, and 0.5 eV too high on germanium. Barriers for holes were 0.7 eV too high on average, and Al₂O₃'s and HfO₂'s on silicon 0.9 to 2.3 eV too high. Nine of the alloy channels weren't compared, SiGe among them. The channel's gap, which the barrier for electrons subtracts, is unchecked, as are the density, the permittivity and the bonds.", "properties": {}}, "caveats": ["The potential feels no long-range field, and it sets where the ions near the interface end up, and so the interface's dipole. Melting eight pairs again in r²SCAN moved their mean barriers by up to 0.7 eV, and the standard errors leave that out.", "A stack has a gap if r²SCAN gives it over 0.3 eV at its one k-point. The others are averaged in, and the mean is unsound if they are the majority.", "By our own rule, a cell is partly crystallised if its cations' strongest Bragg peak is over half a perfect crystal's. Glassy ones have 0.15 to 0.4 of it, and some lie between.", "The hybrid's gaps of these glasses can miss those of real films by about 2 eV either way. Silica's is 9.9 eV against a measured 8.9 (Afanas'ev and Stesmans, 2000)."], "why_null": "On silicon, melts by this potential put the conduction edges of Al₂O₃, AlN and ZrO₂ 0.9 to 1.7 eV below those from internal photoemission, so such melts' barriers are left null where the cations are mostly Al or mostly Zr.", "against_photoemission": "This very pair wasn't compared. In the check's Al₂O₃ on Si, the insulator's conduction edge over the channel's valence edge is 1.37 eV below the median of 4 series of measurements (whose values span 0.6 eV), and the barrier for holes is 1.87 eV above the median of 6 series of measurements (whose values span 1.0 eV). Nitrogen moves the valence edge, and this design may miss by another amount.", "this_stack": {"electron_barrier_ev": null, "hole_barrier_ev": null, "r2scan_gap_at_one_k_point_ev": 0.484}, "mean_of_all_stacks": {"electron_barrier_ev": null, "hole_barrier_ev": null, "percent_with_a_gap": 60.0}, "partly_crystallised": false, "strongest_bragg_peak_of_the_cations": 0.123, "mean_atom_of_the_channel_faces": {"bonds_to_insulator_anions": 2.0, "bonds_to_insulator_cations": 0.0, "bonds_along_the_face": 0.0, "share_with_under_four_bonds": 0.062}, "largest_force_left_ev_angstrom": 0.158, "quench_ps": 13.8, "structure_from_learned_potential": {"lattice_angstrom": [[10.88, 0.0, 0.0], [0.0, 10.88, 0.0], [0.0, 0.0, 33.512]], "sites_fractional": [["Si", 0.0215, 0.044, 0.4153], ["Si", 0.234, 0.2266, 0.4093], ["Si", 0.9842, 0.4787, 0.4086], ["Si", 0.2676, 0.7709, 0.4083], ["Si", 0.4682, 0.9962, 0.4054], ["Si", 0.7843, 0.2821, 0.4094], ["Si", 0.5172, 0.5277, 0.4065], ["Si", 0.7238, 0.7398, 0.404], ["Si", 0.1253, 0.3722, 0.3672], ["Si", 0.368, 0.1318, 0.3629], ["Si", 0.1125, 0.8816, 0.3724], ["Si", 0.3683, 0.625, 0.3652], ["Si", 0.6294, 0.3794, 0.3682], ["Si", 0.8855, 0.136, 0.3666], ["Si", 0.6238, 0.8888, 0.3643], ["Si", 0.8731, 0.6226, 0.3674], ["Si", 0.0036, 0.254, 0.3241], ["Si", 0.2433, 0.996, 0.3263], ["Si", 0.9997, 0.7519, 0.3277], ["Si", 0.2476, 0.4968, 0.3253], ["Si", 0.5033, 0.2539, 0.3258], ["Si", 0.7578, 0.008, 0.3257], ["Si", 0.5001, 0.7524, 0.3251], ["Si", 0.7499, 0.5013, 0.3251], ["Si", 0.125, 0.125, 0.2841], ["Si", 0.375, 0.375, 0.2841], ["Si", 0.125, 0.625, 0.2841], ["Si", 0.375, 0.875, 0.2841], ["Si", 0.625, 0.125, 0.2841], ["Si", 0.875, 0.375, 0.2841], ["Si", 0.625, 0.625, 0.2841], ["Si", 0.875, 0.875, 0.2841], ["Si", 0.0, 0.0, 0.2435], ["Si", 0.25, 0.25, 0.2435], ["Si", 0.0, 0.5, 0.2435], ["Si", 0.25, 0.75, 0.2435], ["Si", 0.5, 0.0, 0.2435], ["Si", 0.75, 0.25, 0.2435], ["Si", 0.5, 0.5, 0.2435], ["Si", 0.75, 0.75, 0.2435], ["Si", 0.125, 0.375, 0.2029], ["Si", 0.375, 0.125, 0.2029], ["Si", 0.125, 0.875, 0.2029], ["Si", 0.375, 0.625, 0.2029], ["Si", 0.625, 0.375, 0.2029], ["Si", 0.875, 0.125, 0.2029], ["Si", 0.625, 0.875, 0.2029], ["Si", 0.875, 0.625, 0.2029], ["Si", 0.0, 0.25, 0.1623], ["Si", 0.25, 0.0, 0.1623], ["Si", 0.0, 0.75, 0.1623], ["Si", 0.25, 0.5, 0.1623], ["Si", 0.5, 0.25, 0.1623], ["Si", 0.75, 0.0, 0.1623], ["Si", 0.5, 0.75, 0.1623], ["Si", 0.75, 0.5, 0.1623], ["Si", 0.125, 0.125, 0.1217], ["Si", 0.375, 0.375, 0.1217], ["Si", 0.125, 0.625, 0.1217], ["Si", 0.375, 0.875, 0.1217], ["Si", 0.625, 0.125, 0.1217], ["Si", 0.875, 0.375, 0.1217], ["Si", 0.625, 0.625, 0.1217], ["Si", 0.875, 0.875, 0.1217], ["Si", 0.0018, 0.0049, 0.0804], ["Si", 0.2543, 0.2443, 0.0822], ["Si", 0.9998, 0.5052, 0.0819], ["Si", 0.2523, 0.7462, 0.0802], ["Si", 0.4923, 0.008, 0.0795], ["Si", 0.7522, 0.251, 0.0799], ["Si", 0.5044, 0.5027, 0.0787], ["Si", 0.7433, 0.756, 0.0812], ["Si", 0.1389, 0.3814, 0.046], ["Si", 0.3618, 0.1244, 0.0351], ["Si", 0.121, 0.8693, 0.0419], ["Si", 0.3861, 0.6349, 0.0361], ["Si", 0.6394, 0.3821, 0.0373], ["Si", 0.8877, 0.14, 0.0383], ["Si", 0.6226, 0.8878, 0.0404], ["Si", 0.8766, 0.6375, 0.0429], ["Si", 0.008, 0.2987, 0.9994], ["Si", 0.2479, 0.9583, 0.9943], ["Si", 0.9733, 0.7774, 0.9987], ["Si", 0.2712, 0.4827, 0.002], ["Si", 0.4839, 0.276, 0.0014], ["Si", 0.7717, 0.9926, 0.0027], ["Si", 0.4863, 0.793, 0.995], ["Si", 0.7986, 0.4965, 0.9983], ["Ca", 0.9309, 0.0537, 0.6684], ["O", 0.5266, 0.2309, 0.957], ["O", 0.3601, 0.423, 0.6557], ["Al", 0.7447, 0.3279, 0.7046], ["Al", 0.8895, 0.5312, 0.6628], ["O", 0.4723, 0.4874, 0.4509], ["Al", 0.6336, 0.4399, 0.6239], ["Al", 0.4693, 0.395, 0.6958], ["N", 0.5519, 0.3139, 0.5992], ["Al", 0.1223, 0.4776, 0.5525], ["N", 0.3129, 0.9694, 0.6967], ["Al", 0.579, 0.2092, 0.5567], ["O", 0.6822, 0.2113, 0.8843], ["N", 0.57, 0.5973, 0.6165], ["Al", 0.5055, 0.4604, 0.8538], ["Ca", 0.7165, 0.0044, 0.4492], ["Ca", 0.4143, 0.8542, 0.9089], ["O", 0.7914, 0.9395, 0.7014], ["Al", 0.4232, 0.839, 0.7172], ["O", 0.9812, 0.9125, 0.8987], ["N", 0.1531, 0.1133, 0.4313], ["N", 0.6172, 0.5451, 0.8817], ["N", 0.1226, 0.6657, 0.8174], ["Al", 0.622, 0.1315, 0.9298], ["N", 0.5138, 0.745, 0.6815], ["Ca", 0.6566, 0.8913, 0.6479], ["N", 0.6269, 0.4401, 0.6801], ["O", 0.0777, 0.2458, 0.9577], ["Al", 0.3185, 0.1345, 0.6854], ["Al", 0.7133, 0.6425, 0.5917], ["Ca", 0.9524, 0.0622, 0.9428], ["O", 0.7298, 0.0732, 0.9625], ["O", 0.056, 0.5568, 0.4431], ["O", 0.5548, 0.7487, 0.9533], ["Al", 0.9769, 0.7448, 0.8033], ["Al", 0.0426, 0.3108, 0.9089], ["O", 0.8471, 0.0602, 0.8252], ["Ca", 0.0538, 0.3684, 0.7146], ["Ca", 0.2563, 0.5031, 0.4532], ["N", 0.565, 0.3426, 0.8137], ["N", 0.3063, 0.1611, 0.6288], ["Ca", 0.3103, 0.2694, 0.9244], ["Ca", 0.5449, 0.5461, 0.9445], ["O", 0.7433, 0.2005, 0.5464], ["Al", 0.4411, 0.7048, 0.6318], ["Al", 0.2916, 0.3159, 0.7533], ["O", 0.0193, 0.8136, 0.5013], ["Ca", 0.8642, 0.2749, 0.6019], ["N", 0.8106, 0.4953, 0.6122], ["N", 0.795, 0.667, 0.6823], ["O", 0.6052, 0.6488, 0.4163], ["Ca", 0.197, 0.7579, 0.5214], ["O", 0.7564, 0.7902, 0.4488], ["Ca", 0.2709, 0.5986, 0.7728], ["Ca", 0.0633, 0.7383, 0.6248], ["O", 0.0971, 0.9107, 0.5931], ["N", 0.6878, 0.2419, 0.7501], ["O", 0.4427, 0.5607, 0.8159], ["N", 0.8929, 0.7261, 0.7567], ["Al", 0.1801, 0.8153, 0.8362], ["Al", 0.8283, 0.1929, 0.8539], ["O", 0.8488, 0.2485, 0.6723], ["Al", 0.7271, 0.7904, 0.5366], ["Al", 0.8878, 0.8031, 0.708], ["Al", 0.8042, 0.5951, 0.7394], ["O", 0.0635, 0.5171, 0.6598], ["O", 0.5859, 0.0398, 0.5674], ["O", 0.3847, 0.8678, 0.4081], ["Al", 0.7522, 0.0418, 0.56], ["O", 0.4592, 0.2296, 0.6849], ["Al", 0.038, 0.5422, 0.9504], ["O", 0.2192, 0.8146, 0.888], ["O", 0.8554, 0.7649, 0.8403], ["O", 0.0428, 0.6112, 0.5705], ["Ca", 0.4069, 0.4346, 0.5487], ["Ca", 0.7325, 0.0191, 0.7634], ["Al", 0.1843, 0.2469, 0.6078], ["Ca", 0.4934, 0.7815, 0.463], ["O", 0.153, 0.97, 0.9552], ["N", 0.0253, 0.7115, 0.9543], ["N", 0.9325, 0.4272, 0.9823], ["N", 0.0363, 0.8566, 0.6856], ["O", 0.3393, 0.9362, 0.5384], ["N", 0.6881, 0.5244, 0.7722], ["Al", 0.0066, 0.0351, 0.582], ["O", 0.7934, 0.9353, 0.5219], ["Al", 0.5339, 0.2089, 0.7781], ["Al", 0.4601, 0.9322, 0.8058], ["O", 0.9977, 0.4696, 0.9042], ["Ca", 0.5194, 0.2717, 0.455], ["Al", 0.6144, 0.9816, 0.8616], ["N", 0.3694, 0.8792, 0.9782], ["Al", 0.6279, 0.6208, 0.6749], ["O", 0.1942, 0.5036, 0.9609], ["N", 0.7793, 0.6297, 0.5388], ["O", 0.1697, 0.3062, 0.8791], ["Al", 0.5426, 0.2232, 0.8539], ["Al", 0.8967, 0.9219, 0.8531], ["Al", 0.4881, 0.9057, 0.5562], ["O", 0.7503, 0.9401, 0.8842], ["O", 0.3092, 0.2905, 0.4464], ["O", 0.72, 0.2163, 0.4487], ["N", 0.4072, 0.4343, 0.7428], ["O", 0.5705, 0.8089, 0.5241], ["O", 0.0472, 0.1694, 0.6104], ["O", 0.9195, 0.2171, 0.896], ["O", 0.511, 0.8967, 0.7577], ["O", 0.0438, 0.9013, 0.8181], ["O", 0.5339, 0.8483, 0.8453], ["Al", 0.7235, 0.3635, 0.7908], ["Al", 0.1024, 0.8385, 0.9233], ["O", 0.2802, 0.6584, 0.6287], ["O", 0.2106, 0.2243, 0.7144], ["Ca", 0.286, 0.9588, 0.6105], ["N", 0.9236, 0.0312, 0.4535], ["O", 0.5199, 0.0414, 0.9015], ["O", 0.2379, 0.5297, 0.5201], ["O", 0.9961, 0.0772, 0.5326], ["Ca", 0.9076, 0.6637, 0.4753], ["Ca", 0.6616, 0.6817, 0.8288], ["N", 0.8872, 0.3787, 0.431], ["Al", 0.4268, 0.2759, 0.6332], ["N", 0.2103, 0.4002, 0.5918], ["Ca", 0.7918, 0.7742, 0.9261], ["Ca", 0.2064, 0.0491, 0.7762], ["O", 0.4596, 0.8457, 0.605], ["O", 0.9741, 0.4019, 0.5424], ["Al", 0.5238, 0.4799, 0.778], ["O", 0.3837, 0.3869, 0.9843], ["O", 0.2833, 0.7534, 0.7295], ["O", 0.3707, 0.1861, 0.7726], ["O", 0.7272, 0.8057, 0.5911], ["O", 0.4698, 0.2521, 0.5212], ["O", 0.8361, 0.3352, 0.8279], ["O", 0.1629, 0.3952, 0.7727], ["N", 0.8686, 0.8854, 0.9835], ["O", 0.3006, 0.911, 0.8131], ["Al", 0.8976, 0.5349, 0.5625], ["Al", 0.9524, 0.9562, 0.4995], ["Ca", 0.316, 0.0914, 0.4879], ["Ca", 0.7852, 0.4317, 0.8973], ["Ca", 0.9037, 0.2449, 0.4907], ["O", 0.7443, 0.5539, 0.9568], ["O", 0.8498, 0.0382, 0.6021], ["O", 0.2781, 0.7261, 0.4557], ["N", 0.5542, 0.0821, 0.8189], ["Al", 0.2259, 0.5041, 0.636], ["N", 0.4985, 0.035, 0.4529], ["Al", 0.1894, 0.8549, 0.703], ["O", 0.4455, 0.3276, 0.8803], ["O", 0.8662, 0.4546, 0.7131], ["Ca", 0.0922, 0.4583, 0.8363]]}, "structure_after_r2scan": {"lattice_angstrom": [[10.88, 0.0, 0.0], [0.0, 10.88, 0.0], [0.0, 0.0, 33.512]], "sites_fractional": [["Si", 0.0173, 0.0344, 0.4151], ["Si", 0.2309, 0.2195, 0.4095], ["Si", 0.9826, 0.4727, 0.4082], ["Si", 0.2685, 0.7625, 0.4069], ["Si", 0.4683, 0.9888, 0.4049], ["Si", 0.7799, 0.2763, 0.4085], ["Si", 0.5141, 0.5192, 0.404], ["Si", 0.7217, 0.7326, 0.403], ["Si", 0.1246, 0.3678, 0.3676], ["Si", 0.3667, 0.1267, 0.3635], ["Si", 0.1118, 0.876, 0.373], ["Si", 0.3675, 0.6202, 0.3636], ["Si", 0.6282, 0.3735, 0.3671], ["Si", 0.8839, 0.1315, 0.3672], ["Si", 0.6237, 0.8845, 0.3641], ["Si", 0.8739, 0.6193, 0.3676], ["Si", 0.0011, 0.2511, 0.3241], ["Si", 0.2413, 0.9929, 0.3262], ["Si", 0.999, 0.75, 0.3273], ["Si", 0.2447, 0.4931, 0.3247], ["Si", 0.5, 0.2499, 0.3253], ["Si", 0.7566, 0.006, 0.3254], ["Si", 0.4989, 0.7503, 0.3246], ["Si", 0.7492, 0.4996, 0.325], ["Si", 0.125, 0.125, 0.2841], ["Si", 0.375, 0.375, 0.2841], ["Si", 0.125, 0.625, 0.2841], ["Si", 0.375, 0.875, 0.2841], ["Si", 0.625, 0.125, 0.2841], ["Si", 0.875, 0.375, 0.2841], ["Si", 0.625, 0.625, 0.2841], ["Si", 0.875, 0.875, 0.2841], ["Si", 0.0, 0.0, 0.2435], ["Si", 0.25, 0.25, 0.2435], ["Si", 0.0, 0.5, 0.2435], ["Si", 0.25, 0.75, 0.2435], ["Si", 0.5, 0.0, 0.2435], ["Si", 0.75, 0.25, 0.2435], ["Si", 0.5, 0.5, 0.2435], ["Si", 0.75, 0.75, 0.2435], ["Si", 0.125, 0.375, 0.2029], ["Si", 0.375, 0.125, 0.2029], ["Si", 0.125, 0.875, 0.2029], ["Si", 0.375, 0.625, 0.2029], ["Si", 0.625, 0.375, 0.2029], ["Si", 0.875, 0.125, 0.2029], ["Si", 0.625, 0.875, 0.2029], ["Si", 0.875, 0.625, 0.2029], ["Si", 0.0, 0.25, 0.1623], ["Si", 0.25, 0.0, 0.1623], ["Si", 0.0, 0.75, 0.1623], ["Si", 0.25, 0.5, 0.1623], ["Si", 0.5, 0.25, 0.1623], ["Si", 0.75, 0.0, 0.1623], ["Si", 0.5, 0.75, 0.1623], ["Si", 0.75, 0.5, 0.1623], ["Si", 0.125, 0.125, 0.1217], ["Si", 0.375, 0.375, 0.1217], ["Si", 0.125, 0.625, 0.1217], ["Si", 0.375, 0.875, 0.1217], ["Si", 0.625, 0.125, 0.1217], ["Si", 0.875, 0.375, 0.1217], ["Si", 0.625, 0.625, 0.1217], ["Si", 0.875, 0.875, 0.1217], ["Si", 0.0022, 0.0024, 0.0799], ["Si", 0.2541, 0.2432, 0.082], ["Si", 0.0013, 0.5019, 0.082], ["Si", 0.2525, 0.7447, 0.08], ["Si", 0.4924, 0.0052, 0.0794], ["Si", 0.7527, 0.2492, 0.0797], ["Si", 0.5046, 0.5007, 0.0783], ["Si", 0.7446, 0.753, 0.0813], ["Si", 0.1343, 0.3751, 0.0449], ["Si", 0.357, 0.1177, 0.0348], ["Si", 0.1174, 0.8624, 0.0412], ["Si", 0.3826, 0.6292, 0.0354], ["Si", 0.637, 0.3763, 0.0365], ["Si", 0.8844, 0.1344, 0.0373], ["Si", 0.6186, 0.8799, 0.0403], ["Si", 0.8743, 0.6283, 0.043], ["Si", 0.0047, 0.2902, 0.9978], ["Si", 0.2432, 0.9507, 0.9934], ["Si", 0.9701, 0.7642, 0.9988], ["Si", 0.2685, 0.4743, 0.0011], ["Si", 0.4804, 0.2664, 0.0023], ["Si", 0.7676, 0.9824, 0.0032], ["Si", 0.4815, 0.7864, 0.9944], ["Si", 0.796, 0.489, 0.998], ["Ca", 0.9158, 0.0316, 0.6687], ["O", 0.5195, 0.2156, 0.9576], ["O", 0.3477, 0.402, 0.6561], ["Al", 0.7286, 0.3064, 0.7053], ["Al", 0.8766, 0.5084, 0.6633], ["O", 0.4682, 0.4789, 0.4483], ["Al", 0.6207, 0.419, 0.6245], ["Al", 0.4552, 0.3715, 0.6969], ["N", 0.5398, 0.2936, 0.5992], ["Al", 0.1118, 0.4616, 0.5525], ["N", 0.3039, 0.9438, 0.6892], ["Al", 0.5661, 0.1882, 0.5567], ["O", 0.6706, 0.1954, 0.8851], ["N", 0.5599, 0.5771, 0.6173], ["Al", 0.4937, 0.4367, 0.856], ["Ca", 0.7124, 0.9966, 0.4484], ["Ca", 0.3997, 0.8388, 0.9084], ["O", 0.7758, 0.9169, 0.7018], ["Al", 0.4076, 0.823, 0.7158], ["O", 0.9668, 0.9017, 0.9], ["N", 0.1469, 0.1078, 0.431], ["N", 0.607, 0.5187, 0.8842], ["N", 0.1086, 0.6505, 0.816], ["Al", 0.6117, 0.1149, 0.9301], ["N", 0.4997, 0.7229, 0.6818], ["Ca", 0.6416, 0.8677, 0.648], ["N", 0.6124, 0.4184, 0.6807], ["O", 0.077, 0.2349, 0.9565], ["Al", 0.3059, 0.1118, 0.6842], ["Al", 0.7024, 0.6213, 0.5919], ["Ca", 0.9478, 0.0498, 0.9449], ["O", 0.7214, 0.0527, 0.9611], ["O", 0.053, 0.5473, 0.4439], ["O", 0.549, 0.7398, 0.9525], ["Al", 0.9624, 0.7321, 0.8032], ["Al", 0.0408, 0.2822, 0.9059], ["O", 0.8307, 0.0419, 0.8279], ["Ca", 0.0385, 0.34, 0.713], ["Ca", 0.2525, 0.4917, 0.4529], ["N", 0.5538, 0.3216, 0.8159], ["N", 0.2942, 0.1424, 0.6275], ["Ca", 0.3039, 0.2404, 0.9282], ["Ca", 0.5378, 0.5346, 0.9476], ["O", 0.7299, 0.1811, 0.5466], ["Al", 0.4286, 0.6833, 0.6319], ["Al", 0.2731, 0.2929, 0.7537], ["O", 0.01, 0.7963, 0.5014], ["Ca", 0.8497, 0.2528, 0.6016], ["N", 0.7982, 0.4736, 0.6123], ["N", 0.7824, 0.6442, 0.683], ["O", 0.6041, 0.6391, 0.4139], ["Ca", 0.1924, 0.7431, 0.5182], ["O", 0.7482, 0.7794, 0.449], ["Ca", 0.2605, 0.5816, 0.7731], ["Ca", 0.0553, 0.7201, 0.6255], ["O", 0.0859, 0.8936, 0.5946], ["N", 0.6695, 0.2224, 0.751], ["O", 0.4323, 0.5401, 0.8179], ["N", 0.8804, 0.7039, 0.7569], ["Al", 0.1661, 0.7985, 0.8363], ["Al", 0.8141, 0.1773, 0.8553], ["O", 0.833, 0.2276, 0.6728], ["Al", 0.7188, 0.7717, 0.5373], ["Al", 0.8749, 0.782, 0.7084], ["Al", 0.7903, 0.5737, 0.7399], ["O", 0.0514, 0.4918, 0.6602], ["O", 0.5741, 0.0188, 0.567], ["O", 0.3843, 0.8607, 0.4089], ["Al", 0.7404, 0.0229, 0.5598], ["O", 0.4476, 0.207, 0.6845], ["Al", 0.0377, 0.5267, 0.9481], ["O", 0.2045, 0.7969, 0.8881], ["O", 0.8412, 0.7452, 0.8399], ["O", 0.0303, 0.5905, 0.5722], ["Ca", 0.3906, 0.4107, 0.5496], ["Ca", 0.7078, 0.9982, 0.7622], ["Al", 0.1705, 0.2276, 0.6081], ["Ca", 0.4947, 0.7655, 0.4618], ["O", 0.1476, 0.9583, 0.9538], ["N", 0.0182, 0.6961, 0.9538], ["N", 0.9255, 0.4154, 0.9789], ["N", 0.0221, 0.8379, 0.6863], ["O", 0.3307, 0.9168, 0.5367], ["N", 0.6745, 0.5034, 0.773], ["Al", 0.995, 0.0167, 0.5828], ["O", 0.7851, 0.9163, 0.5224], ["Al", 0.5141, 0.1926, 0.7803], ["Al", 0.4387, 0.9194, 0.8049], ["O", 0.01, 0.4436, 0.9011], ["Ca", 0.5153, 0.2628, 0.4548], ["Al", 0.598, 0.9605, 0.8605], ["N", 0.366, 0.8739, 0.9769], ["Al", 0.6143, 0.5993, 0.6754], ["O", 0.1947, 0.4925, 0.9589], ["N", 0.7714, 0.6115, 0.5394], ["O", 0.1579, 0.2291, 0.8754], ["Al", 0.5266, 0.1985, 0.8563], ["Al", 0.8786, 0.9013, 0.8552], ["Al", 0.4772, 0.8845, 0.5557], ["O", 0.7286, 0.9113, 0.8843], ["O", 0.3048, 0.2812, 0.4475], ["O", 0.7168, 0.2096, 0.4479], ["N", 0.3936, 0.4103, 0.7444], ["O", 0.5622, 0.7881, 0.5243], ["O", 0.0328, 0.1518, 0.6115], ["O", 0.9048, 0.203, 0.8976], ["O", 0.4924, 0.8854, 0.7568], ["O", 0.0274, 0.8861, 0.8217], ["O", 0.5142, 0.8307, 0.8438], ["Al", 0.7099, 0.3424, 0.7917], ["Al", 0.0894, 0.8249, 0.9235], ["O", 0.2684, 0.6355, 0.6283], ["O", 0.2039, 0.2115, 0.7116], ["Ca", 0.2767, 0.9381, 0.6115], ["N", 0.9202, 0.0183, 0.4538], ["O", 0.5044, 0.0354, 0.899], ["O", 0.229, 0.5147, 0.5206], ["O", 0.9863, 0.0595, 0.5333], ["Ca", 0.8987, 0.6476, 0.4747], ["Ca", 0.6453, 0.6602, 0.8318], ["N", 0.8839, 0.3723, 0.4296], ["Al", 0.4141, 0.2561, 0.6332], ["N", 0.1985, 0.3802, 0.5914], ["Ca", 0.7701, 0.7627, 0.932], ["Ca", 0.1805, 0.089, 0.8229], ["O", 0.4488, 0.8225, 0.6042], ["O", 0.965, 0.3844, 0.5413], ["Al", 0.5104, 0.4578, 0.7798], ["O", 0.3812, 0.377, 0.9842], ["O", 0.2688, 0.7434, 0.732], ["O", 0.3476, 0.1745, 0.78], ["O", 0.7173, 0.7842, 0.5919], ["O", 0.4574, 0.2327, 0.5212], ["O", 0.8288, 0.3165, 0.8273], ["O", 0.142, 0.3709, 0.7729], ["N", 0.8664, 0.8753, 0.9847], ["O", 0.2817, 0.908, 0.8179], ["Al", 0.8868, 0.5142, 0.5628], ["Al", 0.9443, 0.9396, 0.4996], ["Ca", 0.316, 0.0788, 0.4869], ["Ca", 0.7798, 0.413, 0.9024], ["Ca", 0.9016, 0.229, 0.4882], ["O", 0.7396, 0.5497, 0.957], ["O", 0.8375, 0.0198, 0.602], ["O", 0.2764, 0.7132, 0.454], ["N", 0.5386, 0.0634, 0.8188], ["Al", 0.2141, 0.4821, 0.636], ["N", 0.4976, 0.0294, 0.4523], ["Al", 0.1743, 0.8461, 0.7056], ["O", 0.4248, 0.3039, 0.8805], ["O", 0.8522, 0.4321, 0.7138], ["Ca", 0.0538, 0.4507, 0.8306]]}, "definitions": "The barrier for holes is the channel's valence edge less the insulator's, and that for electrons is the insulator's conduction edge less the channel's. By our own rule, the glass's valence edge passes over one filled level for every 20 anions, which in oxides usually puts it 0.2 to 0.7 eV under the highest, and with nitrogen can put it further. Its conduction edge passes over up to as many empty levels that are spread over fewer than ten atoms.", "run_times": ["r²SCAN and HSE06 on the channel's crystal in our DFT code (8 atoms): 26 s on 16 vCPUs (Intel Xeon).", "melt, quench and vibrations of the glass with PET-MAD, 6 runs (128 atoms): 1,989 to 3,092 s each on 4 vCPUs (AMD EPYC, Intel Xeon).", "r²SCAN relaxation of the glass in our DFT code, 6 runs (128 atoms): 128 to 1,227 s each on 16 vCPUs (AMD EPYC, Intel Xeon).", "levels of the glass in our DFT code, once with HSE06 and twice with dielectric-dependent PBE0, 6 runs (128 atoms): 198 to 693 s each on 16 vCPUs (AMD EPYC, Intel Xeon).", "melt and quench of the insulator on the channel with PET-MAD, 10 runs (240 atoms): 596 to 2,521 s each on 16 vCPUs (AMD EPYC, Intel Xeon).", "r²SCAN relaxation of the stack in our DFT code, 10 runs (240 atoms): 106 to 427 s each on 16 vCPUs (AMD EPYC, Intel Xeon)."]}